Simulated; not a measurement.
{"formula": "Gd2YNiPt2Sn3", "space_group": "Amm2", "property": "relaxed structure and formation energy", "method": {"name": "r²SCAN", "program": "our DFT code", "known_error": "On alloys and other crystals with few anions or none in our tests, it missed measured formation enthalpies by 0.05 eV per atom and volumes by 1.5% on average. Its competing phases and elements may have used any of our builds. Put on one zero, their energies agreed within 0.13 meV per atom in nine of ten, but about one magnetic run in fifty ended in another state."}, "notes": ["A learned potential took the relaxation's first steps, and DFT finished it. No distortion of lower symmetry was looked for, except any that an order of spins or orbitals brings, so the crystal may be unstable against one.", "The values with spin–orbit coupling rest on a further run, with no atom moved and the spins started along c. All the others leave it out. In our tests on six compounds, our DFT code and VASP differed by 0.01 eV per atom on average in the coupling's effect on the formation energy.", "The hull is built from a list of measured and predicted phases of these elements, in the same method. Most of those were relaxed by a learned potential and then loosely by DFT, which in a few left the potential's cell as it was.", "In our tests the cohesive energies of 22 transition metals missed by 0.4 eV per atom on average, and a compound carries its elements' errors in proportion.", "The states at the Fermi level are averaged over about 0.1 eV.", "A label such as Sn1 counts that element's sites, in the structure's order.", "Our list of phases has no other structure of this formula, so none was compared.", "r²SCAN puts grey tin, the reference for Sn, about 0.1 eV per atom too far below white tin, the metal (against the real difference in Mehl et al., arXiv:2010.07168). So a metal's formation energy can be about 0.1 eV too high for each Sn atom, as our fit to measured intermetallics also finds, with a wide scatter. That changes its energy above the hull only where elemental Sn is a competing phase.", "r²SCAN can choose the wrong magnetic order in a metal."], "caution": "Some of these results are doubtful; see the notes after them.", "values": {"formation_energy_eV_per_atom": -1.014, "energy_above_hull_meV_per_atom": 1, "cohesive_energy_eV_per_atom": 5.23, "band_gap_eV": 0.0, "states_at_fermi_level_per_eV_per_atom": 0.29, "unenhanced_sommerfeld_coefficient_mJ_per_K2_per_mol_of_atoms": 0.69, "density_g_per_cm3": 10.5, "volume_Å3_per_atom": 21.23, "magnetic_order": "antiferromagnetic", "kind_of_order_is_decided_in_this_method": false, "net_moment_μB_per_formula_unit": 0.0, "formation_energy_with_spin_orbit_eV_per_atom": -1.003, "band_gap_with_spin_orbit_eV": 0.0, "states_at_fermi_level_with_spin_orbit_per_eV_per_atom": 0.29, "dimensions_of_bonding": 3, "is_polar": true, "nearest_neighbours_Å": {"Ni–Sn": 2.7, "Pt–Sn": 2.87, "Y–Pt": 3.0, "Gd–Pt": 3.01}, "neighbours": {"Gd": "4 Pt at 3.01 Å, 1 Ni at 3.05 Å and 6 Sn (2 at 3.26 and 4 at 3.31 Å)", "Y": "4 Pt at 3.00 Å, 1 Ni at 3.03 Å and 6 Sn (2 at 3.26 and 4 at 3.30 Å)", "Ni": "6 Sn at 2.70 Å, 1 Y at 3.03 Å and 2 Gd at 3.05 Å", "Pt": "3 Sn (2 at 2.87 and 1 at 2.89 Å), 2 Y at 3.00 Å and 4 Gd at 3.01 Å", "Sn1": "2 Ni at 2.70 Å, 2 Pt at 2.87 Å, 2 Sn at 3.20 Å, 2 Y at 3.26 Å and 4 Gd at 3.31 Å", "Sn2": "2 Ni at 2.70 Å, 2 Pt at 2.87 and 2.89 Å, 2 Sn at 3.18 and 3.20 Å, 4 Gd (2 at 3.26 and 2 at 3.31 Å) and 2 Y at 3.30 Å"}, "shortest_distances_of_other_pairs_Å": {"Gd–Y": 3.93, "Gd–Gd": 3.93, "Y–Y": 3.94, "Ni–Ni": 3.94, "Pt–Pt": 3.94}, "lowest_mixture_of_other_formulas": [{"formula": "Gd3NiPt2Sn3", "space_group": "P-62m", "share_of_atoms": 0.667, "formation_energy_eV_per_atom": -1.0, "structure_is_from": "OQMD"}, {"formula": "Y3NiPt2Sn3", "space_group": "P-62m", "share_of_atoms": 0.333, "formation_energy_eV_per_atom": -1.046, "structure_is_by_analogy": true}], "energy_above_that_mixture_meV_per_atom": 1}, "structure": {"cell": {"a": 3.943, "b": 12.952, "c": 7.482}, "sites": [["Gd", "4d", 0, 0.2035, 0], ["Y", "2a", 0, 0, 0.3906], ["Ni", "2a", 0, 0, 0.7956], ["Pt", "4e", 0.5, 0.1658, 0.2967], ["Sn", "2b", 0.5, 0, 0.043], ["Sn", "4e", 0.5, 0.1229, 0.6728]], "relaxed_in": "r²SCAN", "before_relaxation": {"source": "a calculated one from the Open Quantum Materials Database", "space_group": "Amm2", "cell": {"a": 3.948, "b": 13.04, "c": 7.531}, "sites": [["Gd", "4d", 0, 0.2029, 0], ["Y", "2a", 0, 0, 0.3924], ["Ni", "2a", 0, 0, 0.7967], ["Pt", "4e", 0.5, 0.1663, 0.2971], ["Sn", "2b", 0.5, 0, 0.0452], ["Sn", "4e", 0.5, 0.1237, 0.6727]]}}, "notes_on_the_results": {"notes": ["The formation energy is relative to ferromagnetic hcp Gd, hcp Y (ferromagnetic in r²SCAN, unlike the real metal; the moments lower that metal by about 40 meV per Y atom), ferromagnetic fcc Ni, fcc Pt and grey Sn.", "The magnetic order is undecided, since the lowest states are too close to rank with confidence.", "Its electrons could fill whole bands, but these overlap the next by at least 0.80 eV."]}, "run_times": {"relaxation_and_ground_state": ["The learned potential PET-OMat, first guess at the structure, which DFT may not use (9 atoms): 8 s on 4 vCPUs (AMD EPYC).", "Our DFT code, r²SCAN single point, 5 runs (9 atoms, spin-polarised): from 18 s (54 k-points) to 25 s (168 k-points, light settings) on 4 vCPUs (AMD EPYC), summing to 1.8 min.", "Our DFT code, r²SCAN single point, 9 runs (spin-polarised): from 11 s (18 atoms, 96 k-points, light settings) to 63 s (18 atoms, 256 k-points) on 16 vCPUs, summing to 3.6 min.", "Our DFT code, r²SCAN relaxation (9 atoms, 224 k-points, spin-polarised, 6 steps): 26 s on 16 vCPUs (Intel Xeon).", "Our DFT code, r²SCAN single point with band energies (18 atoms, 256 k-points, bands at 102 k-points, spin-polarised): 2.5 min on 16 vCPUs (Intel Xeon).", "Our DFT code, r²SCAN single point with density of states (18 atoms, 4×4×4 k-mesh, 8×8×8 k-mesh for the density of states, spin-polarised): 50 s on 16 vCPUs (Intel Xeon).", "Our DFT code, r²SCAN+SOC single point with density of states (18 atoms, 4×4×4 k-mesh, 8×8×8 k-mesh for the density of states): 70 s on 16 vCPUs (AMD EPYC).", "Together these used 2.4 vCPU-hours."]}}